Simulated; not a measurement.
{"formula": "Mg5Pt6Au", "space_group": "Immm", "property": "optical response and colour of a metal", "method": {"name": "r²SCAN", "program": "dft", "known_error": "In our tests on 21 metals, its reflectance near 633 nm missed the measured one by 4 percentage points in the median, but by 19 to 28 in copper, TiN and AuAl₂, and in an earlier test by 38 in VN."}, "notes": ["The spectrum is that of independent particles, without local fields or spin–orbit coupling. The free electrons' damping isn't calculated, but taken as 0.1 eV. The transitions between bands are smeared by 0.1 eV, and their lifetimes, which would smooth peaks and dips, are left out.", "A reflectance is a flat surface's at normal incidence, and the colour is that of its mirror reflection in daylight. They and ε are means over polarisations. The film is free-standing and has that mean ε, and the sunlight is AM1.5G. The sphere is far smaller than the wavelength, and a value for a range is a mean over photon energy.", "The lowest plasmon is taken as the first energy at which ε₁ rises through zero with an ε₂ under 2, or under 5 if that zero is sharp. The strongest peak of energy loss can lie far higher. Over 8 eV ε₁ often grazes zero, so the plasmon can be many eV wide, and another zero could have counted. Its energy hasn't been tested against measurement."], "structure": {"cell": {"a": 4.116, "b": 7.365, "c": 12.345}, "sites": [["Mg", "2a", 0, 0, 0], ["Mg", "4i", 0, 0, 0.3432], ["Mg", "4j", 0.5, 0, 0.1709], ["Pt", "4h", 0, 0.2664, 0.5], ["Pt", "8l", 0, 0.2418, 0.1686], ["Au", "2d", 0.5, 0, 0.5]], "relaxed_in": "r²SCAN", "starting_structure": "a guess, made by putting other elements into another crystal's structure, and relaxing or resizing it with learned potentials"}, "values": {"unscreened_plasma_energy_of_free_electrons_eV": 5.92, "least_unscreened_plasma_energy_over_polarisations_eV": 5.54, "polarisation_of_plasmon_and_onset": "along b", "lowest_plasmon_eV": 16.42, "interband_onset_eV": null, "reflectance_percent": {"450 nm": 52, "550 nm": 60, "633 nm": 60, "650 nm": 60}, "permittivity_at_633_nm": {"ε1": -6.0, "ε2": 18}, "interband_ε2": {"0.5 eV": 81, "0.75 eV": 36, "1 eV": 20, "1.25 eV": 16, "1.5 eV": 16, "2 eV": 17, "3 eV": 11, "5 eV": 5.8}, "plasmonic_quality_−ε1/ε2_at_633_nm": 0.33, "colour_CIELAB": {"L*": 81, "a*": -2, "b*": 6, "C*": 7}, "sunlight_absorbed_by_an_opaque_piece_percent": 33, "daylight_through_a_10_nm_film_percent": 26, "width_of_hyperbolic_range_eV": 0.0, "absorption_of_a_small_sphere_in_water_um2_per_um3": {"400 to 700 nm": 20, "700 to 1350 nm": 5.6}, "mean_interband_ε2_from_800_to_2500_nm": 28}, "ground_state": {"method": "r²SCAN", "program": "dft", "energy_above_hull_meV_per_atom": 10, "magnetic_order": "none"}, "notes_on_the_results": {"notes": ["The free electrons' plasma energy is 5.92 eV (5.7 along a, 6.5 along b and 5.5 along c). The plasmon is given for light polarised along b, where the crystal conducts best. That polarisation's ε₁ first rises through zero at 7.72 eV, but with an ε₂ of 3.1 that is too damped to count as a plasmon. With such a loss a zero counts only if its width is under a fifth of its energy, and this one's width is 6.67 eV. The lowest zero that is sharp, or has little loss, is the plasmon at 16.42 eV.", "For light polarised along b, the ε₂ of the transitions between bands is already over 1 at 0.3 eV, the lowest energy that is looked at, so no onset is given. A clear window, in which it stays under 1 just above the plasmon, is looked for only where the plasmon lies under 5 eV.", "The absorption of a small sphere of it in water has no strong, clear peak between 0.5 and 5 eV, but rises to 78 μm² per μm³ by 5 eV. The sphere's plasmon needs ε₁ near −3.5 and a small ε₂.", "From 7.72 eV to 8 eV, the highest that is looked at, ε₁ is negative for one polarisation and positive for another. But to count as hyperbolic it has to be larger in size than ε₂ in both, and no such range is 0.05 eV wide. Within that stretch it comes nearest at 7.90 eV, where ε is −0.16 + 2.9i along a, 0.17 + 3.1i along b and −0.06 + 3.0i along c."]}, "run_times": {"this_property": ["r²SCAN single point with independent-particle optics (12 atoms, 324 k-points, 162-point k-mesh for the optics, 178 bands, k·p interpolation between the k-points): 2.6 min on 4 vCPUs (AMD EPYC)."]}}